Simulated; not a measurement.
{"formula": "Cu5O2(SeO3)2Cl2", "space_group": "P2_1/c", "property": "orbital make-up of the electronic states", "method": {"name": "r²SCAN+U (U = 3 eV on Cu), with Löwdin's projections of the states", "program": "our DFT code", "known_error": "In our tests on eleven compounds of Cr to Ni, VASP's U, which acts on other orbitals than our DFT code's, gave the d states 1 to 9 points more of the valence edge, in one made the lowest empty state another band's, and moved the d states' centre up by up to 0.4 eV and the anion's p down by up to 0.6 in the five where those were compared, while another choice of orbitals often changes a share by 10 to 60% of itself."}, "notes": ["Our DFT code projects the states on free atoms' orbitals, made orthogonal by Löwdin's method, and our own script averages over energy, so counts and shares are approximate.", "A shell's centre is the mean energy of the middle 80% of its filled states, over all its element's atoms, and its marks are the means around their 10% and 90% points. Its count includes its share of the bonds, so a formally empty shell has one too.", "What a shell has below the lowest energy that is counted, as in the 2s bands of N, O and F, is left out, so its count can be short.", "Energies are from the valence-band top, and states are counted down to −12 eV. A shell may have gaps between its marks, so its centre is a mean and needn't be a level. Weight in a distant band can pull a mark far out, and the centre too.", "The U lowers the filled states of the shell that it acts on and raises the empty ones, so these figures depend on its size.", "The shares of the highest filled and the lowest empty state are means over any states that are degenerate with them. Those within 0.3 eV can differ, since a flatter band nearby can outweigh that state.", "The rest of the states lies in shells that aren't named, such as most elements' outer s, or in no orbital, as between the atoms. Most metals' empty p shells aren't projected on, so their neighbours' counts and shares take in part of that weight.", "These states are calculated without spin–orbit coupling, which would split Se 4p.", "The remaining notes are on the crystal's structure and ground state.", "In our tests on ten oxides and oxychlorides of divalent Cu, the gap in r²SCAN with a U missed measured ones by 0.4 eV on average, and was from 1.0 too narrow to 0.4 too wide.", "r²SCAN+U can choose the wrong magnetic order, or give one to a crystal that really has none."], "caution": "The crystal's structure or ground state is in some doubt; see the notes after the results.", "values": {"filled_shells": {"Cu 3d": {"electrons_per_atom": 9.2, "centre_eV": -3.45, "lower_mark_eV": -5.5, "upper_mark_eV": -1.6}, "Se 4p": {"electrons_per_atom": 2.1, "centre_eV": -5.3, "lower_mark_eV": -7.4, "upper_mark_eV": -1.8}, "Cl 3p": {"electrons_per_atom": 5.6, "centre_eV": -1.89, "lower_mark_eV": -4.1, "upper_mark_eV": -0.7}, "O 2p": {"electrons_per_atom": 5.0, "centre_eV": -3.47, "lower_mark_eV": -6.9, "upper_mark_eV": -0.9}}, "shares_within_0.3_eV_of_the_valence_band_top_percent": {"O 2p": 57, "Cu 3d": 23, "Cl 3p": 11, "Se 4p": 3, "the rest": 5}, "shares_within_0.3_eV_of_the_conduction_band_bottom_percent": {"Cu 3d": 62, "O 2p": 21, "Cl 3p": 9, "Se 4p": 2, "the rest": 6}, "shares_of_the_highest_filled_state_percent": {"O 2p": 54, "Cu 3d": 23, "Cl 3p": 14, "Se 4p": 3, "the rest": 6}, "shares_of_the_lowest_empty_state_percent": {"Cu 3d": 65, "O 2p": 18, "Cl 3p": 7, "Se 4p": 1, "the rest": 9}}, "structure": {"cell": {"a": 5.446, "b": 8.126, "c": 11.108, "beta": 99.33}, "sites": [["Cu", "2a", 0, 0, 0], ["Cu", "4e", 0.4779, 0.0776, 0.8807], ["Cu", "4e", 0.4803, 0.2146, 0.6171], ["Se", "4e", 0.1356, 0.0892, 0.2857], ["Cl", "4e", 0.2807, 0.6543, 0.025], ["O", "4e", 0.0789, 0.5654, 0.3404], ["O", "4e", 0.2851, 0.2344, 0.7513], ["O", "4e", 0.3273, 0.1003, 0.027], ["O", "4e", 0.3499, 0.5597, 0.7607]], "relaxed_in": "r²SCAN+U (U = 3 eV on Cu)", "starting_structure": "a measured one from the Crystallography Open Database"}, "ground_state": {"method": "r²SCAN+U", "program": "our DFT code", "energy_above_hull_meV_per_atom": 0, "magnetic_order": "antiferromagnetic"}, "notes_on_the_results": {"notes": ["The remaining notes are on the crystal's structure and ground state.", "The electrons with a U may settle in several states, and this is the lowest that a search found in this cell."]}, "run_times": {"this_property": ["Our DFT code, r²SCAN+U single point with density of states (34 atoms, 45 k-points, 385-point k-mesh for the density of states, spin-polarised): 6.2 min on 16 vCPUs (AMD EPYC)."]}}